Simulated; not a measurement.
{"formula": "Pd5SnAs", "space_group": "P4/mmm", "property": "plasma frequency and Fermi velocity", "method": {"name": "r²SCAN", "program": "Our DFT code and BoltzTraP2 26.3.1", "known_error": "In our tests on 28 metals, its plasma frequencies missed the measured ones by 13% in the median and were mostly too high, most of all in the magnets Fe and FeSn, at 1.7 and 2.6 times the measured."}, "notes": ["BoltzTraP2 interpolated the bands from 175 irreducible k-points. The sums over the Fermi surface are at 300 K, without spin–orbit coupling. The plasma frequency is Drude's, unscreened. All electrons are taken to have one mean free path λ, which isn't calculated. Correlations that make electrons heavier are left out."], "structure": {"cell": {"a": 4.026, "c": 7.019}, "sites": [["Pd", "1a", 0, 0, 0], ["Pd", "4i", 0, 0.5, 0.2872], ["Sn", "1c", 0.5, 0.5, 0], ["As", "1b", 0, 0, 0.5]], "relaxed_in": "r²SCAN", "starting_structure": "a calculated one, made by putting other elements into a structure from the Materials Project or the Crystallography Open Database and relaxing it with the learned potential PET-OMat"}, "values": {"plasma_frequency_eV": 4.49, "rms_fermi_velocity_1e5_m_per_s": 5.03, "resistivity_times_mean_free_path_1e-16_ohm_m2": 14.1, "lowest_plasma_frequency_eV": 4.39, "highest_plasma_frequency_eV": 4.67, "resistivity_times_mean_free_path_along_best_axis_1e-16_ohm_m2": 13.6, "resistivity_times_mean_free_path_along_worst_axis_1e-16_ohm_m2": 15.3}, "ground_state": {"method": "r²SCAN", "program": "our DFT code", "energy_above_hull_meV_per_atom": 0, "magnetic_order": "none"}, "repeats": [{"of": "a sum over the Fermi surface", "report": ["Fermi surface at 300 K, on the structure that our DFT code relaxed, by BoltzTraP2 on VASP's bands in r²SCAN without spin–orbit coupling.", "The plasma frequency is 4.39 eV in the ab plane and 4.67 along c, with a root mean square of 4.48. The root-mean-square velocity is 5.03 × 10⁵ m/s. On its own k-mesh and at 300 K, this sum has 0.49 states per eV and atom at the Fermi level.", "With one mean free path for all electrons, the resistivity times that path is 13.6 × 10⁻¹⁶ Ω m² in the ab plane and 15.4 along c, with a harmonic mean of 14.1.", "Each run chooses its own uniform k-mesh, which here has 1,728 points, so part of any difference from another run may be the mesh's."], "run_times": {"this_calculation": ["BoltzTraP2, band interpolation and Boltzmann transport, 2 runs (7 atoms, 5 bands): 10 s (175 irreducible k-points) and 11 s (75 irreducible k-points) on 4 vCPUs (AMD EPYC)."]}}], "notes_on_the_results": {"notes": ["The plasma frequency is 4.39 eV in the ab plane and 4.67 along c, with a root mean square of 4.49. On their own k-mesh, these sums have 0.49 states per eV and atom at the Fermi level.", "The resistivity times λ is 13.6 × 10⁻¹⁶ Ω m² in the ab plane and 15.3 along c, with a harmonic mean of 14.1."]}, "run_times": {"this_property": ["Our DFT code, r²SCAN single point with band energies, 2 runs (7 atoms, 384 k-points): 13 s (bands at 75 k-points) and 17 s (bands at 175 k-points) on 4 vCPUs (AMD EPYC).", "Our DFT code, r²SCAN single point with band energies (7 atoms, 384 k-points, bands at 320 k-points): 12 s on 16 vCPUs (AMD EPYC).", "BoltzTraP2, band interpolation and Boltzmann transport, 2 runs (7 atoms, 5 bands): 9 s (75 irreducible k-points) and 10 s (175 irreducible k-points) on 4 vCPUs (AMD EPYC).", "Together these used 6.5 vCPU-minutes."]}}